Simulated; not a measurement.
{"formula": "Na2WTe4O12", "space_group": "C2/c", "property": "Bader charges", "method": {"name": "r²SCAN, with Bader's analysis of the density", "program": "our DFT code", "known_error": "In our tests on over 100 crystals, our DFT code's and VASP's mean charges of an element differed by 0.01 e in the median, and by about 0.3 e at most, in perchlorates, where our DFT code's match a calculation with all the electrons."}, "notes": ["Sites are numbered by element in the order of the structure's list, and are given only where an element's atoms differ by 0.05 e or more.", "A Bader charge is not an oxidation state: in a salt it's usually smaller, and in an alloy it also counts how the atoms share the space.", "Our own script averages the atoms' charges, and gives any maximum of the density on a bond between two like atoms of a non-metal or metalloid to those atoms.", "The values leave out spin–orbit coupling.", "The remaining notes are on the crystal's structure and ground state.", "In a wide-gap oxide of Ti, V, Nb, Ta, Mo or W, the gap in r²SCAN is typically 0 to 15% below the measured edge of absorption, by our tests."], "values": {"mean_charges_e": {"Na": 0.89, "W": 3.1, "Te": 2.42, "O": -1.21}, "charges_of_unlike_sites_e": {"O1": -1.24, "O2": -1.06, "O3": -1.22, "O4": -1.26, "O5": -1.26, "O6": -1.25}, "mean_basin_volumes_Å3": {"Na": 8.5, "W": 9.1, "Te": 17.0, "O": 14.9}}, "structure": {"cell": {"a": 17.386, "b": 5.754, "c": 11.294, "beta": 104.73}, "sites": [["Na", "8f", 0.2117, 0.2347, 0.2661], ["W", "4e", 0, 0.3378, 0.25], ["Te", "8f", 0.0954, 0.2146, 0.5971], ["Te", "8f", 0.1561, 0.3234, 0.936], ["O", "8f", 0.0134, 0.3777, 0.6361], ["O", "8f", 0.0246, 0.1437, 0.1442], ["O", "8f", 0.1092, 0.398, 0.339], ["O", "8f", 0.1596, 0.1484, 0.7533], ["O", "8f", 0.1628, 0.4876, 0.5899], ["O", "8f", 0.2431, 0.0741, 0.0731]], "relaxed_in": "r²SCAN", "starting_structure": "a measured one from the Crystallography Open Database"}, "ground_state": {"method": "r²SCAN", "program": "our DFT code", "energy_above_hull_meV_per_atom": 0, "magnetic_order": "none"}, "run_times": {"this_property": ["Our DFT code, r²SCAN single point with Bader charges (38 atoms, 80 k-points): 36 s on 16 vCPUs (Intel Xeon)."]}}